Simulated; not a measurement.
{"formula": "Mg2TiSnO6", "space_group": "R3", "property": "effective masses", "method": {"name": "r²SCAN without spin–orbit coupling or phonons, as the bare bands' conductivity masses, averaged over each edge's carriers at 300 K", "program": "The DFT code and BoltzTraP2 26.3.1", "known_error": "We have no test on bands as narrow as its holes', whose masses depend strongly on the functional, and whose real carriers often hop as small polarons, while in our tests the electrons' masses of 12 semiconductors were 8% off HSE06's."}, "notes": ["A carrier's mass is the harmonic mean over directions.", "The distance to the next band is the least at one k-point, among the states within 0.1 eV of the edge.", "Spin–orbit coupling on its heavy atoms can change the masses markedly.", "Coordinates of k are in the reciprocal axes of the conventional cell.", "The remaining notes are on the crystal's structure and ground state.", "In a wide-gap oxide of Ti, V, Nb, Ta, Mo or W, the gap in r²SCAN is typically 0 to 15% below the measured edge of absorption, by our tests."], "structure": {"cell": {"a": 5.155, "c": 13.848}, "sites": [["Mg", "3a", 0, 0, 0], ["Mg", "3a", 0, 0, 0.4967], ["Ti", "3a", 0, 0, 0.209], ["Sn", "3a", 0, 0, 0.7086], ["O", "9b", 0.0378, 0.3447, 0.2716], ["O", "9b", 0.042, 0.6754, 0.7741]], "relaxed_in": "r²SCAN", "starting_structure": "a calculated one from the Alexandria database"}, "values": {"electron_mass_mₑ": 1.9, "electron_masses_by_direction_mₑ": {"in the ab plane": 1.9, "along c": 1.9}, "electron_density_of_states_mass_mₑ": 3.9, "effective_density_of_conduction_states_at_300_K_per_cm3": 1.9e+20, "conduction_bottom_at": "zone-boundary point k = (0, 0.5, 1)", "distance_to_the_next_conduction_band_eV": 0.43, "hole_mass_mₑ": 4.4, "hole_masses_by_direction_mₑ": {"in the ab plane": 3.6, "along c": 7.6}, "hole_density_of_states_mass_mₑ": 13, "effective_density_of_valence_states_at_300_K_per_cm3": 1.1e+21, "valence_top_at": "near k = (0, 0, 1.14)", "distance_to_the_next_valence_band_eV": 0.0}, "ground_state": {"method": "r²SCAN", "program": "dft", "energy_above_hull_meV_per_atom": 30, "magnetic_order": "none"}, "run_times": {"this_property": ["r²SCAN single point with band energies, 2 runs (10 atoms, 98 k-points): 8 s (bands at 1 k-point) and 11 s (bands at 78 k-points) on 4 vCPUs (AMD EPYC).", "r²SCAN single point with band energies, 4 runs (10 atoms, 98 k-points): from 9 s to 14 s (both of those: bands at 320 k-points) on 16 vCPUs (AMD EPYC), summing to 44 s.", "BoltzTraP2, band interpolation and Boltzmann transport (10 atoms, 7 bands, 603 irreducible k-points): 10 s on 4 vCPUs (Intel Xeon).", "Together these used 14 vCPU-minutes."]}}